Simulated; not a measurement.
{"formula": "Ti(PO4)F", "space_group": "C2/c", "property": "infrared spectrum", "method": {"name": "r²SCAN, from the harmonic vibrations at Γ and the Born charges", "program": "dft", "known_error": "In our tests of r²SCAN on 200 measured infrared and Raman lines of 41 crystals, half of the frequencies were within 1.6% and nine in ten within 7%, soft ones worst, but no intensity was compared with a measurement."}, "notes": ["By symmetry, the optical modes are 8Ag + 10Bg, seen in Raman spectra alone; and 10Au + 11Bu, seen in infrared spectra alone.", "Only a few kinds of bond are examined in naming a mode's motion, so it may also stretch others.", "The lines are at their harmonic, transverse frequencies. Stability away from Γ wasn't calculated. Intensities are areas, averaged over directions and for a mole of the formula as it's written. A relative one has the largest as 100, and is null where symmetry forbids the line. Brackets give the direction of the field that is absorbed. Only the main shares of the kinetic energy are given.", "The remaining notes are on the crystal's structure and ground state.", "In a wide-gap oxide of Ti, V, Nb, Ta, Mo or W, the gap in r²SCAN is typically 0 to 15% below the measured edge of absorption, by our tests."], "values": {"infrared_active_lines": 21, "strongest_line_cm-1": 995, "its_intensity_km_per_mol": 2560, "total_intensity_km_per_mol": 11110, "highest_polar_longitudinal_frequency_cm-1": 1214, "lines": [{"frequency_cm-1": 100, "symmetry": "Bg", "relative_intensity": null, "raman_active": true, "kinetic_energy": "O 79%", "motion": "turns PO₄ groups"}, {"frequency_cm-1": 123, "symmetry": "Bu (⊥ b)", "relative_intensity": 5, "raman_active": false, "kinetic_energy": "Ti 72%, O 18%"}, {"frequency_cm-1": 136, "symmetry": "Bg", "relative_intensity": null, "raman_active": true, "kinetic_energy": "O 54%, F 32%", "motion": "shifts PO₄ groups"}, {"frequency_cm-1": 169, "symmetry": "Ag", "relative_intensity": null, "raman_active": true, "kinetic_energy": "O 99%", "motion": "turns PO₄ groups"}, {"frequency_cm-1": 175, "symmetry": "Au (∥ b)", "relative_intensity": 0, "raman_active": false, "kinetic_energy": "O 84%", "motion": "turns PO₄ groups"}, {"frequency_cm-1": 191, "symmetry": "Bu (⊥ b)", "relative_intensity": 4, "raman_active": false, "kinetic_energy": "O 64%, Ti 22%", "motion": "turns PO₄ groups"}, {"frequency_cm-1": 205, "symmetry": "Bg", "relative_intensity": null, "raman_active": true, "kinetic_energy": "O 65%, F 19%, P 16%"}, {"frequency_cm-1": 206, "symmetry": "Bu (⊥ b)", "relative_intensity": 0, "raman_active": false, "kinetic_energy": "F 48%, O 47%"}, {"frequency_cm-1": 240, "symmetry": "Au (∥ b)", "relative_intensity": 0, "raman_active": false, "kinetic_energy": "F 57%, O 24%"}, {"frequency_cm-1": 272, "symmetry": "Bu (⊥ b)", "relative_intensity": 24, "raman_active": false, "kinetic_energy": "O 42%, Ti 33%, F 24%"}, {"frequency_cm-1": 273, "symmetry": "Au (∥ b)", "relative_intensity": 22, "raman_active": false, "kinetic_energy": "Ti 68%, O 26%"}, {"frequency_cm-1": 275, "symmetry": "Ag", "relative_intensity": null, "raman_active": true, "kinetic_energy": "F 81%, O 15%"}, {"frequency_cm-1": 293, "symmetry": "Bu (⊥ b)", "relative_intensity": 32, "raman_active": false, "kinetic_energy": "Ti 49%, O 40%"}, {"frequency_cm-1": 301, "symmetry": "Ag", "relative_intensity": null, "raman_active": true, "kinetic_energy": "O 62%, P 26%", "motion": "shifts PO₄ groups"}, {"frequency_cm-1": 306, "symmetry": "Bg", "relative_intensity": null, "raman_active": true, "kinetic_energy": "O 59%, F 39%"}, {"frequency_cm-1": 342, "symmetry": "Bu (⊥ b)", "relative_intensity": 58, "raman_active": false, "kinetic_energy": "O 74%, Ti 21%", "motion": "stretches Ti–O"}, {"frequency_cm-1": 376, "symmetry": "Au (∥ b)", "relative_intensity": 4, "raman_active": false, "kinetic_energy": "O 88%", "motion": "bends PO₄ groups"}, {"frequency_cm-1": 389, "symmetry": "Bg", "relative_intensity": null, "raman_active": true, "kinetic_energy": "O 77%"}, {"frequency_cm-1": 403, "symmetry": "Bu (⊥ b)", "relative_intensity": 16, "raman_active": false, "kinetic_energy": "F 82%", "motion": "stretches Ti–F"}, {"frequency_cm-1": 408, "symmetry": "Ag", "relative_intensity": null, "raman_active": true, "kinetic_energy": "O 95%", "motion": "bends PO₄ groups"}, {"frequency_cm-1": 415, "symmetry": "Au (∥ b)", "relative_intensity": 0, "raman_active": false, "kinetic_energy": "O 43%, Ti 33%, F 21%"}, {"frequency_cm-1": 444, "symmetry": "Ag", "relative_intensity": null, "raman_active": true, "kinetic_energy": "O 94%", "motion": "bends PO₄ groups"}, {"frequency_cm-1": 451, "symmetry": "Au (∥ b)", "relative_intensity": 29, "raman_active": false, "kinetic_energy": "O 60%, Ti 39%"}, {"frequency_cm-1": 474, "symmetry": "Au (∥ b)", "relative_intensity": 2, "raman_active": false, "kinetic_energy": "Ti 77%, O 18%"}, {"frequency_cm-1": 503, "symmetry": "Bg", "relative_intensity": null, "raman_active": true, "kinetic_energy": "F 80%", "motion": "stretches Ti–F"}, {"frequency_cm-1": 546, "symmetry": "Bg", "relative_intensity": null, "raman_active": true, "kinetic_energy": "O 60%, P 39%", "motion": "bends PO₄ groups"}, {"frequency_cm-1": 570, "symmetry": "Bu (⊥ b)", "relative_intensity": 6, "raman_active": false, "kinetic_energy": "O 47%, P 32%, Ti 20%", "motion": "bends PO₄ groups"}, {"frequency_cm-1": 599, "symmetry": "Ag", "relative_intensity": null, "raman_active": true, "kinetic_energy": "O 72%, P 28%", "motion": "bends PO₄ groups"}, {"frequency_cm-1": 627, "symmetry": "Bu (⊥ b)", "relative_intensity": 0, "raman_active": false, "kinetic_energy": "O 62%, P 23%", "motion": "bends PO₄ groups"}, {"frequency_cm-1": 628, "symmetry": "Bg", "relative_intensity": null, "raman_active": true, "kinetic_energy": "O 63%, P 35%", "motion": "bends PO₄ groups"}, {"frequency_cm-1": 633, "symmetry": "Au (∥ b)", "relative_intensity": 1, "raman_active": false, "kinetic_energy": "O 64%, P 21%", "motion": "bends PO₄ groups"}, {"frequency_cm-1": 952, "symmetry": "Bu (⊥ b)", "relative_intensity": 51, "raman_active": false, "kinetic_energy": "O 59%, P 39%", "motion": "stretches P–O antisymmetrically"}, {"frequency_cm-1": 973, "symmetry": "Au (∥ b)", "relative_intensity": 78, "raman_active": false, "kinetic_energy": "O 57%, P 42%", "motion": "stretches P–O antisymmetrically"}, {"frequency_cm-1": 989, "symmetry": "Bg", "relative_intensity": null, "raman_active": true, "kinetic_energy": "O 64%, P 36%", "motion": "stretches P–O antisymmetrically"}, {"frequency_cm-1": 992, "symmetry": "Ag", "relative_intensity": null, "raman_active": true, "kinetic_energy": "O 64%, P 36%", "motion": "stretches P–O antisymmetrically"}, {"frequency_cm-1": 995, "symmetry": "Bu (⊥ b)", "relative_intensity": 100, "raman_active": false, "kinetic_energy": "O 58%, P 41%", "motion": "stretches P–O antisymmetrically"}, {"frequency_cm-1": 1051, "symmetry": "Au (∥ b)", "relative_intensity": 1, "raman_active": false, "kinetic_energy": "O 97%", "motion": "stretches P–O symmetrically"}, {"frequency_cm-1": 1073, "symmetry": "Ag", "relative_intensity": null, "raman_active": true, "kinetic_energy": "O 99%", "motion": "stretches P–O symmetrically"}, {"frequency_cm-1": 1148, "symmetry": "Bg", "relative_intensity": null, "raman_active": true, "kinetic_energy": "O 65%, P 33%", "motion": "stretches P–O antisymmetrically"}]}, "structure": {"cell": {"a": 7.334, "b": 7.123, "c": 7.317, "beta": 118.73}, "sites": [["Ti", "4c", 0.25, 0.25, 0], ["P", "4e", 0, 0.1286, 0.25], ["O", "8f", 0.1034, 0.2538, 0.1567], ["O", "8f", 0.1644, -0.0027, 0.9199], ["F", "4e", 0, 0.6685, 0.25]], "relaxed_in": "r²SCAN", "starting_structure": "a calculated one from the Materials Project"}, "ground_state": {"method": "r²SCAN", "program": "dft", "energy_above_hull_meV_per_atom": 0, "magnetic_order": "none"}, "notes_on_the_results": {"notes": ["The Born charges, as means over directions and each element's atoms, are 5.64 for Ti, 5.17 for P, −2.33 for O and −1.47 for F. A line's dipole needn't follow from the mean Born charges, since their principal values run from 3.99 to 6.99 for Ti, from −4.90 to −1.05 for O and from −3.16 to −0.60 for F."]}, "run_times": {"this_property": ["r²SCAN DFPT Γ-point phonons, permittivity and Born charges with their ground state (14 atoms, 60 k-points, further k-points of its own for the field's response): 29 s on 16 vCPUs (AMD EPYC)."]}}